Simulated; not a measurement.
{"formula": "Cs3Tl3PbI8", "space_group": "R-3m", "property": "Bader charges", "method": {"name": "r²SCAN+rVV10, with Bader's analysis of the density", "program": "our DFT code", "known_error": "In our tests on over 100 crystals, our DFT code's and VASP's mean charges of an element differed by 0.01 e in the median, and by about 0.3 e at most, in perchlorates, where our DFT code's match a calculation with all the electrons."}, "notes": ["A Bader charge is not an oxidation state: in a salt it's usually smaller, and in an alloy it also counts how the atoms share the space.", "Our own script averages the atoms' charges, and gives any maximum of the density on a bond between two like atoms of a non-metal or metalloid to those atoms.", "The values leave out spin–orbit coupling.", "The remaining notes are on the crystal's structure and ground state.", "Without spin–orbit coupling, the gap in r²SCAN+rVV10 of a halide of Tl or Pb is typically about 10% too narrow.", "With spin–orbit coupling a gap in r²SCAN+rVV10 is usually too narrow, so it needn't be nearer the real one than the gap without."], "values": {"mean_charges_e": {"Cs": 0.81, "Tl": 0.61, "Pb": 1.03, "I": -0.66}, "mean_basin_volumes_Å3": {"Cs": 40.9, "Tl": 34.6, "Pb": 27.4, "I": 55.0}}, "structure": {"cell": {"a": 9.954, "c": 26.634}, "sites": [["Cs", "9d", 0.5, 0, 0.5], ["Tl", "9e", 0.5, 0, 0], ["Pb", "3a", 0, 0, 0], ["I", "6c", 0, 0, 0.2587], ["I", "18h", 0.1554, 0.8446, 0.0698]], "relaxed_in": "r²SCAN+rVV10", "starting_structure": "a calculated one from the Alexandria database"}, "ground_state": {"method": "r²SCAN+rVV10", "program": "our DFT code", "energy_above_hull_meV_per_atom": 55, "magnetic_order": "none"}, "notes_on_the_results": {"notes": ["The basins leave out 9% of the cell, where the density is under 0.001 electrons per bohr³."]}, "run_times": {"this_property": ["Our DFT code, r²SCAN+rVV10 single point with Bader charges (15 atoms, 4×4×4 k-mesh): 72 s on 4 vCPUs (Intel Xeon)."]}}